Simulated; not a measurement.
{"formula": "Zr3N4", "space_group": "I-43d", "property": "the gap, split-off energies, and Rashba and valley splittings of an insulator", "method": {"name": "a study of the band edges with spin–orbit coupling, starting from the crystal as relaxed in r²SCAN", "program": "dft", "settings": {"functional": "r2SCAN"}, "run_in": "r²SCAN with spin–orbit coupling", "as_run": ["The DFT code calculated the crystal again in r²SCAN with spin–orbit coupling, self-consistently and with no atom moved."], "in_general": "The DFT code finds the band edges self-consistently with spin–orbit coupling, on the ground state's structure. A Rashba or other linear coefficient is half the slope at which the spins' branches part, from where time reversal joins them. In r²SCAN, split-off energies lie typically 5% under the measurements in Carrier and Wei (arXiv:cond-mat/0403409). One giant Rashba splitting matches Sakano's photoemission (arXiv:1205.3005). The gaps are too narrow. The DFT code gives the levels and spins. Our own scripts take their differences and slopes, and take the crystal field out of a split-off energy by Hopfield's model."}, "notes": ["The DFT code calculated the crystal again in r²SCAN with spin–orbit coupling, self-consistently and with no atom moved."], "structure": {"cell": {"a": 6.776}, "sites": [["Zr", "12a", 0.375, 0, 0.25], ["N", "16c", 0.0647, 0.0647, 0.0647]], "relaxed_in": "r²SCAN", "starting_structure": "a measured one from the Crystallography Open Database"}, "values": {"band_gap_with_spin–orbit_coupling_in_r²SCAN_in_eV": 0.98, "split-off_energy_of_the_valence_edge_in_r²SCAN_in_eV": 0.081, "spin_splitting_at_the_valence_edge_in_r²SCAN_in_meV": 0, "linear_coefficient_of_the_valence_edge's_spin_splitting_in_r²SCAN_in_eV_Å": null, "share_of_Rashba's_pattern_in_the_valence_edge's_spins_in_r²SCAN_in_%": null, "share_of_the_valence_edge's_spins_on_one_axis_in_r²SCAN_in_%": null, "overall_share_of_the_valence_edge's_spins_on_one_axis_in_r²SCAN_in_%": null, "split-off_energy_of_the_conduction_edge_in_r²SCAN_in_eV": null, "spin_splitting_at_the_conduction_edge_in_r²SCAN_in_meV": 0, "linear_coefficient_of_the_conduction_edge's_spin_splitting_in_r²SCAN_in_eV_Å": null, "share_of_Rashba's_pattern_in_the_conduction_edge's_spins_in_r²SCAN_in_%": null, "share_of_the_conduction_edge's_spins_on_one_axis_in_r²SCAN_in_%": null, "overall_share_of_the_conduction_edge's_spins_on_one_axis_in_r²SCAN_in_%": null, "valley_splitting_of_the_valence_edge_in_r²SCAN_in_meV": 0}, "notes_on_the_results": {"notes": ["Band gap with the coupling: 0.98 eV, direct, at Γ, against 1.01 eV without it.", "Without the coupling, the valence edge at Γ is a threefold level. With it, the edge there is fourfold, counting spins, and a twofold level lies 81 meV lower, which is the split-off energy.", "Without the coupling, the conduction edge isn't a threefold level that lies clear of the other bands, so it gets no split-off energy.", "Spins at the valence edge: the band's two branches lie within 1 meV of each other. At Γ the level is fourfold, or nearly, so no one linear coefficient describes it.", "Spins at the conduction edge: the band's two branches lie within 1 meV of each other. At Γ the level is fourfold, or nearly, so no one linear coefficient describes it."]}, "run_times": {"this_calculation": ["r²SCAN+SOC single point with band energies (14 atoms, 4×4×4 k-mesh, with a search for the band edges over many further k-points): 11 s on 16 vCPUs (AMD EPYC)."]}}